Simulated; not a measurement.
{"formula": "Gd6RhCl10", "space_group": "P-1", "property": "band gap", "method": {"name": "HSE06, without phonons or spin–orbit coupling", "program": "dft", "known_error": "In our tests on 13 compounds of Ru, Rh or Os without moments, to which it gave under 2.3 eV, HSE06's gap was always wider than the measured one, by 0.35 eV on average."}, "notes": ["Whether the gap is direct is judged in the zone of the magnetic cell, which is twice as large as the crystal's primitive cell and folds its bands.", "HSE06 with spin–orbit coupling isn't set up here for magnets.", "The remaining notes are on the crystal's structure and ground state.", "r²SCAN+rVV10 can choose the wrong magnetic order, or give one to a crystal that really has none."], "values": {"band_gap_eV": 0.54, "gap_type": "indirect", "least_direct_gap_eV": 0.66, "band_gap_with_spin_orbit_eV": null}, "structure": {"cell": {"a": 7.123, "b": 8.847, "c": 8.781, "alpha": 110.52, "beta": 108.3, "gamma": 96.9}, "sites": [["Gd", "2i", 0.0185, 0.8937, 0.6872], ["Gd", "2i", 0.1391, 0.7465, 0.0535], ["Gd", "2i", 0.3918, 0.2057, 0.1625], ["Rh", "1a", 0, 0, 0], ["Cl", "2i", 0.0968, 0.8341, 0.3744], ["Cl", "2i", 0.1869, 0.6339, 0.7315], ["Cl", "2i", 0.2569, 0.4572, 0.0771], ["Cl", "2i", 0.3786, 0.2884, 0.4814], ["Cl", "2i", 0.4411, 0.0774, 0.8268]], "relaxed_in": "r²SCAN+rVV10", "starting_structure": "a guess, made by putting other elements into another crystal's structure, and relaxing or resizing it with learned potentials"}, "ground_state": {"method": "r²SCAN+rVV10", "program": "dft", "energy_above_hull_meV_per_atom": 21, "band_gap_eV": 0.19, "magnetic_order": "antiferromagnetic"}, "run_times": {"this_property": ["HSE06 single point with band energies, 3 runs (34 atoms, 6 k-points, spin-polarised): from 4.5 min (bands at 7 k-points) to 5.6 min (bands at 14 k-points) on 32 vCPUs (Intel Xeon), summing to 15 min.", "PBEsol+U single point, 2 runs (34 atoms, 4 k-points, spin-polarised): 33 to 39 s each on 4 vCPUs (Intel Xeon).", "PBEsol+U search for the lowest filling of the orbitals (34 atoms, 4 k-points, spin-polarised, light settings): 3.0 min on 4 vCPUs (Intel Xeon).", "Together these used 8.3 vCPU-hours."]}}